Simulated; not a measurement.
{"formula": "Ag14GaSn", "space_group": "Amm2", "property": "electric field gradients and quadrupole couplings", "method": {"name": "r²SCAN", "program": "dft", "known_error": "In our tests on 74 crystals, 83 quadrupole couplings of various elements lay typically 10% from the measured ones, and within 25% four times in five, though small ones can be far off."}, "notes": ["Spin–orbit coupling is left out, which can move the gradients at and beside Sn. In our tests it moved some heavy elements' by next to nothing, and Bi's in Bi₂Se₃ by over half.", "The remaining notes are on the crystal's structure and ground state.", "r²SCAN puts grey tin, the reference for Sn, about 0.1 eV per atom too far below white tin, the metal (against the real difference in Mehl et al., arXiv:2010.07168). So a metal's formation energy can be about 0.1 eV too high for each Sn atom, as our fit to measured intermetallics also finds, with a wide scatter. That changes its energy above the hull only where elemental Sn is a competing phase."], "caution": "Some of these results are doubtful; see the notes after them.", "structure": {"cell": {"a": 9.506, "b": 5.876, "c": 10.105}, "sites": [["Ag", "2a", 0, 0, 0], ["Ag", "2a", 0, 0, 0.5005], ["Ag", "4c", 0.2452, 0, 0.1667], ["Ag", "4c", 0.2507, 0, 0.6685], ["Ag", "4d", 0, 0.2488, 0.7497], ["Ag", "4e", 0.5, 0.2482, 0.0816], ["Ag", "8f", 0.2468, 0.247, 0.9183], ["Ga", "2b", 0.5, 0, 0.8304], ["Sn", "2b", 0.5, 0, 0.3326]], "relaxed_in": "r²SCAN", "starting_structure": "a calculated one from the Alexandria database"}, "values": {"sites": null}, "ground_state": {"method": "r²SCAN", "program": "dft", "energy_above_hull_meV_per_atom": 25, "magnetic_order": "none"}, "notes_on_the_results": {"notes": ["The gradients are for atoms at rest. Vzz is the tensor's principal value of largest size, in 10²¹ V/m², and η its asymmetry. C_Q is the size of eQVzz/h, for ⁶⁹Ga, which has spin 3/2 and Q = +171 mb (Stone, IAEA, INDC(NDS)-0833, 2021). A site's number counts its element's sites in the structure's order. None is given as a value, since a gradient at Ga didn't settle.", "The gradient at Ga didn't settle, since its Vzz of about +0.73 changes by 0.43 on a coarser mesh of k-points.", "Vzz at other sites: Ag1 −1.18, Ag2 −0.54, Ag3 −0.71, Ag4 +0.41, Ag5 −0.32, Ag6 +1.49, Ag7 +0.93 (with η = 0.87, so of unsure sign), Sn +2.66. Vzz at Ag1, Ag2, Ag4, Ag5, Ag7 and Sn is unsure, since it changes much with the k-points.", "At another element's site that isn't called unsure, a coarser mesh of k-points may change the gradient by up to a quarter, or by 0.04 × 10²¹ V/m² where it is small."]}, "run_times": {"this_property": ["r²SCAN single point with electric field gradients, 2 runs (16 atoms): 17 s (336 k-points) and 52 s (847 k-points) on 16 vCPUs."]}}